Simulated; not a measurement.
{"formula": "Ag2HgGeTe3S", "space_group": "Cm", "property": "lattice thermal conductivity", "of": {"temperature_K": 300}, "method": {"name": "the phonons' Boltzmann equation with three-phonon, four-phonon and isotope scattering, and wave-like tunnelling between branches, on forces from r²SCAN+rVV10", "program": "The DFT code, phono3py 4.13 and FourPhonon 1.3, with our own scripts for the force constants", "known_error": "In our tests near 300 K, some in PBEsol, crystals that were too anharmonic for this method or had imaginary modes came out at 0.3 to 4 times the measured value."}, "notes": ["Te and S are ordered here on sites with like surroundings, over which a real sample may mix them at random. The conductivity is the ordered model's. Scattering by disorder is left out, so the disordered alloy's may be several times lower, above all where it mixes unlike masses.", "An element's sites are numbered in the order in which the structure lists them.", "Wavevectors q are in the reciprocal axes of the conventional cell.", "The values leave out spin–orbit coupling.", "The remaining notes are on the crystal's structure and ground state.", "r²SCAN+rVV10 puts Cu's and Ag's filled d levels too high, so such a compound's gap is typically 0.6 to 1.1 eV too narrow, and can close."], "caution": "Some of these results are doubtful; see the notes after them.", "values": {"conductivity_W_per_m_K": null}, "structure": {"cell": {"a": 8.753, "b": 8.765, "c": 7.413, "beta": 125.43}, "sites": [["Ag", "4b", 0, 0.217, 0], ["Hg", "2a", 0.4256, 0, 0.5103], ["Ge", "2a", 0.9636, 0, 0.5453], ["Te", "2a", 0.3332, 0, 0.8138], ["Te", "4b", 0.3771, 0.2689, 0.2792], ["S", "2a", 0.8436, 0, 0.7389]], "relaxed_in": "r²SCAN+rVV10", "starting_structure": "a calculated one from the Open Quantum Materials Database"}, "ground_state": {"method": "r²SCAN+rVV10", "program": "dft", "energy_above_hull_meV_per_atom": 37, "magnetic_order": "none"}, "notes_on_the_results": {"notes": ["The conductivity isn't settled, since at 300 K the calculated widths of its phonons are on average 9.1% of their frequencies, and we trust this perturbation theory only up to 8%. Without four-phonon scattering, whose calculated rates are unsure once they are so high, the mean width would be 5.1%. The fitted force constants give no imaginary phonon.", "The solution itself came to 0.31 W/(m K), as a mean over directions. That and the figures below may be far off, and count as no values. In our tests, crystals that were too anharmonic mostly came out at 0.4 to 0.9 times their measured conductivities, but CuI at 4 times. The force constants were fitted to the forces in 178 randomly displaced supercells, with Born charges found by perturbation theory with r²SCAN.", "By direction, the solution came to 0.26 W/(m K) along a, 0.34 along b and 0.35 along c, and its principal values are 0.24, 0.34 and 0.35. The lowest lies 7° from the normal to b and c.", "The heat capacity is 1.38 MJ/(m³ K). In displacements as large as classical thermal motion's, the cubic forces are 24% of the harmonic ones. The strongest bonds set that figure, which says little of a loosely held atom. Over all the modes, most of which carry little heat, the phonons' widths are on average 9.1% of their frequencies, and would be 5.1% without four-phonon scattering. Four-phonon collisions make 42% of the scattering of those that carry the heat.", "Half of the heat is carried by phonons below 16 cm⁻¹, and nine tenths below 66, in a spectrum that reaches 373 and whose widest gap runs from 251 to 359. Half is carried by free paths of over 13 nm, in modes that hold 0.37% of the heat capacity. Half is carried by phonons that are faster than 1.2 km/s, and half by those that live longer than 7.4 ps. These medians follow whichever modes still carry the heat, so more scattering can raise them.", "By frequency, in steps of 10 cm⁻¹ from zero, the shares of the heat are 20, 41, 10, 7, 5, 5, 3, 1, 1 and 1%, with 4% above 100. By branch, counted from the lowest at each wavevector, the first 6 carry 26, 30, 11, 4, 4 and 4%, and the other 18 together 19%.", "These are the 8 modes with the largest shares of the heat on this mesh of 1,458 wavevectors, each with its number of equivalent wavevectors, its frequency, speed and lifetime, and their joint share: branch 1 at q = (1/9, 0, 0), ×2, 5 cm⁻¹, 1.8 km/s, 53 ps, 4.2%; branch 2 at q = (0, 1/9, 0), ×2, 8 cm⁻¹, 1.8 km/s, 53 ps, 3.0%; branch 2 at q = (0, 0, 1/9), ×2, 11 cm⁻¹, 1.6 km/s, 41 ps, 2.6%; branch 2 at q = (0, 1/9, 1/9), ×4, 11 cm⁻¹, 1.5 km/s, 29 ps, 2.5%; branch 2 at q = (1/9, 1/9, −1/9), ×4, 11 cm⁻¹, 1.5 km/s, 28 ps, 2.5%; branch 2 at q = (1/9, 0, −1/9), ×2, 6 cm⁻¹, 1.3 km/s, 54 ps, 2.2%; branch 1 at q = (1/9, 1/9, 0), ×4, 8 cm⁻¹, 1.5 km/s, 23 ps, 2.0%; branch 3 at q = (0, 1/9, 0), ×2, 13 cm⁻¹, 2.9 km/s, 12 ps, 1.8%. The modes nearest Γ also stand for the longer waves that the mesh misses, so their shares, and those of the lowest frequencies, depend on the mesh. The four-phonon rates are sampled at random, so the lifetime and share of a mode that is scattered mostly that way can be far off.", "It would be 67% higher without four-phonon scattering, 1% higher with one isotope of each element, and the same by relaxation times. Tunnelling between modes gives 35% of it, or 0.11 W/(m K), which is left out of the shares of the heat above. Our own correction for the longest sound waves, which phono3py's mesh samples poorly, gives 10% of the conductivity. In grains of 100 nm, whose walls scatter every phonon, it is 0.27 W/(m K), or 87% as much. Of the heat in those grains, tunnelling aside, half is carried below 19 cm⁻¹ and nine tenths below 71, and the lowest three branches carry 61%. With the bulk crystal's tunnelling, the conductivity within such a grain is 0.23 W/(m K) along a, 0.31 along b and 0.30 along c. Tunnelling isn't calculated again for the mean values without four-phonon scattering, with one isotope of each element and in grains, but is held at 0.11 W/(m K).", "By the fitted force constants, the lowest optical mode at Γ is 19 cm⁻¹, moving the atoms mostly along b, with 45% of its kinetic energy on Ag, 28% on Hg and 26% on Te (14% on Te2 and 12% on Te1); and the lowest mode of the waves that double the cell, at q = (0, 0, 1/2), is 16 cm⁻¹, with 65% of its kinetic energy on Ag and 32% on Te (17% on Te2 and 15% on Te1). Under 40 cm⁻¹ the fit can be off by tens of cm⁻¹, and can hide a weak instability.", "At 300 K its phonons are strongly damped. Heat then also shifts their frequencies, which is left out, and can change the value by a third or more.", "A separate calculation of its harmonic spectrum, by frozen waves, found no imaginary mode at its own wavevectors."]}, "run_times": {"this_property": ["Drawing of randomly displaced supercells: 1 s on 4 vCPUs (AMD EPYC).", "r²SCAN+rVV10 single point, 182 runs: from 12 s (24 atoms, 32 k-points) to 88 s (40 atoms, 60 k-points) on 16 vCPUs (AMD EPYC), summing to 97 min.", "r²SCAN DFPT permittivity and Born charges with their ground state (8 atoms, 180 k-points, further k-points of its own for the field's response): 2.1 min on 16 vCPUs (AMD EPYC).", "phono3py and FourPhonon, phonon Boltzmann transport with three-phonon scattering and randomly sampled four-phonon processes, after a fit of force constants to given forces (8 atoms, 1,458 three-phonon q-points): 5.7 min on 16 vCPUs (AMD EPYC).", "Together these used 28 vCPU-hours."]}}